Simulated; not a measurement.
{"formula": "Cs2AgNiCl6", "space_group": "I4/mmm", "property": "band gap", "method": {"name": "HSE06, without phonons or spin–orbit coupling", "program": "dft", "known_error": "In our tests on 44 magnetic insulators of 3d metals, HSE06 missed the measured gap, mostly an edge of absorption, by 0.7 eV on average, and was usually too wide."}, "notes": ["The least direct gap is taken within one spin.", "HSE06's band edges were sought on its k-mesh, at points where the ground state's bands lie at or near their edges, and where its own levels pointed to a narrower gap. So a place that symmetry doesn't fix is usually taken from those bands, and is only rough.", "HSE06 can hold up moments and open a false gap in a compound that is really a metal, as many with one d electron or a mixed valence are.", "Coordinates of k are in the reciprocal axes of the conventional cell.", "The remaining notes are on the crystal's structure and ground state.", "r²SCAN+U+rVV10 can choose the wrong magnetic order, or give one to a crystal that really has none."], "caution": "The crystal's structure or ground state is in some doubt; see the notes after the results.", "structure": {"cell": {"a": 7.018, "c": 10.379}, "sites": [["Cs", "4d", 0, 0.5, 0.25], ["Ag", "2a", 0, 0, 0], ["Ni", "2b", 0, 0, 0.5], ["Cl", "4e", 0, 0, 0.2774], ["Cl", "8h", 0.252, 0.252, 0]], "relaxed_in": "r²SCAN+U+rVV10 (U = 2.4 eV on Ni)", "starting_structure": "a calculated one from the Alexandria database"}, "values": {"band_gap_eV": 0.43, "gap_type": "indirect", "valence_top_at": "Γ", "conduction_bottom_at": "near k = (0.49, 0, 0.04)", "least_direct_gap_eV": 0.8, "least_direct_gap_at": "near k = (0.4, 0, 0)", "sizes_of_the_largest_moments_within_atomic_spheres_μB": {"Ni": 1.6, "Ag": 0.32}}, "ground_state": {"method": "r²SCAN+U+rVV10", "program": "dft", "energy_above_hull_meV_per_atom": 48, "band_gap_eV": 0.0, "magnetic_order": "ferrimagnetic", "kind_of_order_is_decided_in_this_method": false}, "notes_on_the_results": {"notes": ["Both edges belong to the majority spin.", "The remaining notes are on the crystal's structure and ground state.", "The magnetic order is undecided, since the lowest states are too close to rank with confidence.", "The crystal comes out as a metal with its U, which suits insulators: a U favours moments, and an order of charges or orbitals that would open a gap can be missed."]}, "run_times": {"this_property": ["HSE06 single point with band energies, 4 runs (10 atoms, 75 k-points, spin-polarised): from 54 s to 76 s (both of those: bands at 5 k-points) on 16 vCPUs (Intel Xeon), summing to 4.1 min.", "PBEsol+U single point, 2 runs (10 atoms, 2×2×2 k-mesh, spin-polarised): 9 s each on 4 vCPUs (Intel Xeon).", "PBEsol+U search for the lowest filling of the orbitals (10 atoms, 2×2×2 k-mesh, spin-polarised, light settings): 19 s on 4 vCPUs (Intel Xeon).", "Together these used 69 vCPU-minutes."]}}